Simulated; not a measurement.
{"formula": "BaCo(SeO4)2", "space_group": "R-3", "property": "magnetic ground state among collinear orders", "method": {"name": "r²SCAN+U (U = 2.3 eV on Co)", "program": "dft", "known_error": "On oxides and halides with a U in our tests, it told rightly whether a magnet has a net moment or is an antiferromagnet in 158 of 184, missed measured ordered moments by 0.3 μB on average, and gave an order to 10 of 11 that really have none. Its competing phases and elements may have used any of our builds. Put on one zero, their energies agreed within 0.13 meV per atom in nine of ten, but about one magnetic run in fifty ended in another state."}, "notes": ["The moments are spins alone, and a site's is that within a sphere whose radius is about 0.4 of its atom's shortest bond.", "In our tests on oxides, the gap in r²SCAN with a U missed measured ones by 0.5 eV on average, and was about as often too wide as too narrow."], "caution": "Some of these results are doubtful; see the notes after them.", "structure": {"cell": {"a": 5.044, "c": 22.471}, "sites": [["Ba", "3a", 0, 0, 0], ["Co", "3b", 0, 0, 0.5], ["Se", "6c", 0, 0, 0.2415], ["O", "6c", 0, 0, 0.315], ["O", "18f", 0.0143, 0.3562, 0.8881]], "relaxed_in": "r²SCAN+U (U = 2.3 eV on Co)", "starting_structure": "a calculated one from the Alexandria database"}, "values": {"magnetic_order": "ferromagnetic", "kind_of_order_is_decided_in_this_method": false, "net_moment_μB_per_formula_unit": 3.0, "magnetisation_T": 0.21, "site_moments_μB": {"Co": 2.65}, "list_of_orders": [{"order": "spins opposed in none of the Co–Co pairs at 5.04 Å and all at 8.04 Å", "energy_meV_per_magnetic_atom": 0.0}, {"order": "parallel spins", "energy_meV_per_magnetic_atom": 0}, {"order": "spins opposed in 2/3 of the Co–Co pairs at 5.04 Å and 1/3 at 8.04 Å", "energy_meV_per_magnetic_atom": 0.5}, {"order": "spins opposed in 2/3 of the Co–Co pairs at 5.04 Å and 2/3 at 8.04 Å", "energy_meV_per_magnetic_atom": 0.5}]}, "ground_state": {"method": "r²SCAN+U", "program": "dft", "energy_above_hull_meV_per_atom": 23}, "notes_on_the_results": {"notes": ["By their coarse meshes of k-points, the list's energies can be several meV off.", "The lowest orders that were compared lie within 1 meV per magnetic atom of each other, so in this method the crystal would order only below about 10 K, if at all, unless other pairs of spins couple more strongly.", "The magnetic order is undecided, since the lowest states are too close to rank with confidence. One of them has opposed spins and no net moment, and the values are for another.", "This is the lowest state found from five collinear starts. The list's distances and energies, per Co, are from rougher runs with fewer k-points, on the structure relaxed from parallel spins. With the full k-points, and relaxed only where that promised a gain, the best other state lies within 0.1 meV per Co of it. In the rougher runs, an opposed order at +0.5 meV per Co has a gap in r²SCAN+U that is 0.07 eV wider than parallel spins'. The list leaves out the state without moments, which lies at +2782.", "The electrons with a U may settle in several states, and this is the lowest that a search found in this cell."]}}